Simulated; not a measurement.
{"formula": "SF6", "space_group": "C2/m", "property": "point defect", "of": {"defect": "interstitial Li"}, "method": {"name": "r²SCAN+rVV10 supercell at one k-point, searched from several starting structures in PBEsol, corrected for its size, and set against HSE06's band edges", "program": "VASP 6.6.1, with our DFT code for the band edges and the permittivity, and pydefect 0.10.1 for the correction", "known_error": "This sort of defect wasn't checked systematically, but donors' levels deeper than 0.1 eV were 0.4 eV from measured ones on average, and anion vacancies' 0.6 eV; formation energies were 0.5 eV off for Schottky and Frenkel pairs, nearly all in halides, and a like calculation of neutral oxygen vacancies was 0.8 eV off."}, "notes": ["Charges from +1 to −3 were calculated, in a supercell of 126 atoms whose images lie 11.6 Å apart. There, at one k-point, VASP relaxed 13 defect structures with PBEsol, and then, with r²SCAN+rVV10, the best at each charge that the defect held. A relaxation stops, often at its first step in the second functional, once it is predicted to gain under 4 meV more in the first or 8 meV in the second, and that gain is counted. One that runs out of steps may have up to 50 meV left. The size correction (after Kumagai and Oba) uses a static permittivity of 2.5.", "Only a few of its possible places were calculated, so a lower one may have been missed. Only the nearest neighbours are listed, so longer bonds may be left out.", "The remaining notes are on the crystal's structure and ground state.", "In a crystal of molecules, the gap in r²SCAN+rVV10 was typically 35 to 45% narrower than by G₀W₀ in our tests."], "caution": "Some of these results are doubtful; see the notes after them.", "structure": {"cell": {"a": 13.445, "b": 7.991, "c": 4.643, "beta": 95.78}, "sites": [["S", "2a", 0, 0, 0], ["S", "4i", 0.3319, 0, 0.42], ["F", "4i", 0.0705, 0, 0.2917], ["F", "4i", 0.2533, 0, 0.6493], ["F", "4i", 0.4104, 0, 0.1906], ["F", "8j", 0.0666, 0.1393, 0.876], ["F", "8j", 0.1063, 0.3607, 0.4019], ["F", "8j", 0.23, 0.3607, 0.7584]], "relaxed_in": "r²SCAN+rVV10", "starting_structure": "a measured one from the Crystallography Open Database"}, "values": {"stable_charges": null, "transition_levels": null, "formation_energy_with_fermi_level_at_valence_band_top_eV": null, "formation_energy_with_fermi_level_in_mid_gap_eV": null}, "ground_state": {"method": "r²SCAN+rVV10", "program": "our DFT code", "energy_above_hull_meV_per_atom": 0, "magnetic_order": "none"}, "notes_on_the_results": {"notes": ["The band edges are HSE06's, by our DFT code, 9.2 eV apart. Aligned by the mean electrostatic potential, HSE06's valence-band top lies 1.23 eV below r²SCAN+rVV10's, and its conduction-band bottom 0.72 eV above r²SCAN+rVV10's, whose gap is 7.25 eV with the supercell's settings. Unless it is said below, a deep level stays put while those edges move, so its depth changes by that edge's shift.", "The defect's levels aren't settled, since at a charge of 0, −1, −2 and −3 a run didn't finish or didn't settle.", "The study goes on without counting those runs of the defect, so none of the numbers below is settled. That leaves no calculated state at a charge of −2 and −3, though one there may be stable. It may lie far lower, so any formation energy below may be far too high, and any charge beyond those that were calculated is a guess. As the Fermi level rises through the gap, the defect's charge goes from +1 to 0. (+1/0) lies 4.83 eV above the valence-band top and 4.36 eV below the conduction-band bottom: its electron traps itself on and around one S (one with 6 F neighbours). That comes from the closed shell's own orbital, counted from the band edge, which avoids the self-interaction that spreads such a carrier. This level moves with that edge, so HSE06's shift is no part of its depth. In our tests a carrier that spreads this far over its neighbours came out 0.2 to 0.3 eV too deep in a cell of the usual size. A missing state could only deepen the donor level.", "At a charge of +1, it has 6 F at 1.93 to 2.16 Å. At a charge of 0 the defect has the trapped electron. 29% of its orbital is on one S, with 61% in all on four F nearby. The S's 6 bonds to F, of 1.55 to 1.62 Å, lengthen by between 0.03 and 0.31 Å. At one F, the angle between its two bonds closes from 105° to 92°.", "Formation energy, not settled: 0.95 eV with the Fermi level in mid-gap (−3.64 eV at the valence-band top and 1.19 eV at the conduction-band bottom), under the conditions of growth that favour the defect most, with a chemical potential, counted from the element at 0 K, of −4.11 eV for Li, in equilibrium with elemental S and solid LiF from the Materials Project. Where the energy is below zero, the defect would form until it had moved the Fermi level.", "At a charge of 0 the defect can capture a hole from the valence-band top, which frees 4.83 eV. Its luminescence isn't settled, since its levels aren't, so these numbers are only for information. The atoms then move, by 2.5 amu^½ Å in mass-weighted distance, and give 2.36 eV to phonons, so the emission peaks at 2.47 eV. Of that relaxation, 0.20 eV is the correction for the cell's size, mostly for the ions' polarisation beyond it. The motion and its forces are only those within the cell. By the forces that set off that motion, the phonons' mean energy is 57 meV, and so the Huang–Rhys factor is 41. That makes the band 0.86 eV wide at half its height in the cold, and 0.97 eV at 300 K. The two states' parabolas cross 0.65 eV up, which is the classical barrier to capture without light. Any error in HSE06's gap passes into these energies.", "At a charge of 0, −1 and −3 at least one starting structure didn't settle, or rearranged the whole cell, and is left out.", "The remaining notes are on the crystal's structure and ground state.", "Its volume ends 7% smaller than in the measured structure from which it began. The calculation leaves out thermal and zero-point expansion."]}, "run_times": {"this_property": ["Our DFT code, r²SCAN single point (21 atoms, 36 k-points): 7 s on 4 vCPUs (Intel Xeon).", "Our DFT code, r²SCAN single point (21 atoms, 144 k-points): 12 s on 16 vCPUs (Intel Xeon).", "Our DFT code, r²SCAN single point with band energies, 2 runs (21 atoms): 8 s (105 k-points, bands at 4 k-points) and 10 s (36 k-points, bands at 92 k-points) on 16 vCPUs (Intel Xeon).", "Our DFT code, r²SCAN single point with band energies (21 atoms, 36 k-points, bands at 30 k-points): 13 s on 4 vCPUs (Intel Xeon).", "Our DFT code, HSE06 single point with band energies (21 atoms, 36 k-points, bands at 1 k-point): 2.3 min on 16 vCPUs (Intel Xeon).", "Our DFT code, r²SCAN DFPT Γ-point phonons, permittivity and Born charges with their ground state (21 atoms, 36 k-points): 4.9 min on 16 vCPUs (Intel Xeon).", "pydefect, finite-size charge corrections, 14 runs: 2 to 3 s each on 4 vCPUs (AMD EPYC), summing to 39 s.", "Its runs, timed or not, include those on the perfect crystal, and any on an element, but not those behind its hull of competing phases."]}}